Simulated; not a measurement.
{"formula": "LiBiAs2O7", "space_group": "C2", "property": "refractive index and optical absorption", "method": {"name": "r²SCAN with spin–orbit coupling, by independent particles, with the shift that would give HSE06's gap without the coupling, and without excitons, local fields or phonons", "program": "dft", "known_error": "In our tests it missed 15 measured gaps of compounds of Tl, Pb or Bi by 0.4 eV on average, mostly too low, and eight refractive indices were 4% too high."}, "notes": ["Each transition is smeared by 0.1 eV, which limits how well an onset is placed.", "The remaining notes are on the crystal's structure and ground state.", "With spin–orbit coupling a gap in r²SCAN is usually too narrow, so it needn't be nearer the real one than the gap without."], "values": {"refractive_index_at_long_wavelengths": 1.95, "electronic_permittivity": 3.79, "refractive_index_at_589_nm": 2.0, "refractive_index_at_589_nm_by_polarisation": {"at 14° from c": 1.97, "along b": 2.0, "at 23° from a": 2.03}, "birefringence_at_long_wavelengths": 0.05, "birefringence_at_589_nm": 0.056, "abbe_number": 23, "onset_of_direct_absorption_at_1_per_μm_eV": 4.02, "onset_above_band_gap_eV": 0.04, "onset_of_direct_absorption_at_10_per_μm_eV": 4.3, "direct_absorption_at_589_nm_per_μm": 0, "efficiency_of_an_ideal_solar_cell_0.5_μm_thick_by_direct_absorption_percent": 0.0}, "structure": {"cell": {"a": 6.845, "b": 8.982, "c": 4.835, "beta": 99}, "sites": [["Li", "2a", 0, 0, 0], ["Bi", "2a", 0, 0.611, 0], ["As", "4c", 0.2326, 0.3191, 0.4157], ["O", "2b", 0, 0.3705, 0.5], ["O", "4c", 0.1212, 0.8072, 0.2721], ["O", "4c", 0.2206, 0.1614, 0.2292], ["O", "4c", 0.2254, 0.9703, 0.7669]], "relaxed_in": "r²SCAN", "starting_structure": "a calculated one from the Alexandria database"}, "ground_state": {"method": "r²SCAN", "program": "dft", "energy_above_hull_meV_per_atom": 44, "magnetic_order": "none"}, "notes_on_the_results": {"notes": ["Every transition is moved up by 0.83 eV, which without the coupling would make the least direct gap 4.54 eV, as in HSE06. The coupling narrows r²SCAN's least direct gap by 0.52 eV, to 3.19 eV, which the shift makes 4.02 eV. It narrows r²SCAN's band gap by 0.47 eV, and the same change turns the 4.44 eV in HSE06 into 3.98 eV.", "The polarisations' onsets lie close together: their spread, from where one reaches 1 per μm to where all do, is 0.02 eV.", "Up to 11 eV, the mean ε₂, smoothed by 0.1 eV, has peaks of 2.4 at 4.7 eV, 3.5 at 6.6 eV and 3.7 at 7.4 eV.", "Without the coupling, by the same functional and shift, absorption would reach 1 per μm at 4.55 eV, which is 0.11 eV above its band gap of 4.44 eV; the index at 589 nm would be 1.96; the Abbe number would be 28.9; a film's efficiency would be 0.0%.", "The remaining notes are on the crystal's structure and ground state.", "Without spin–orbit coupling, a wide gap in r²SCAN of an oxide of Bi is typically within about 10% of the measured edge of absorption."]}, "run_times": {"this_property": ["r²SCAN single point (11 atoms, 75 k-points): 16 s on 4 vCPUs (Intel Xeon).", "HSE06 single point with band energies (11 atoms, 36 k-points, bands at 6 k-points): 25 s on 16 vCPUs (Intel Xeon).", "r²SCAN+SOC single point with band energies (11 atoms, 75 k-points, with a search for the band edges over many further k-points): 15 s on 16 vCPUs (Intel Xeon).", "r²SCAN+SOC single point with independent-particle optics (11 atoms, 150 k-points, 4,050-point k-mesh for the optics, 156 bands): 14 min on 16 vCPUs (Intel Xeon).", "r²SCAN single point with independent-particle optics (11 atoms, 150 k-points, 4,050-point k-mesh for the optics, 78 bands): 1.8 min on 16 vCPUs (Intel Xeon).", "r²SCAN single point with independent-particle optics (11 atoms, 120 k-points, 60-point k-mesh for the optics, 78 bands, k·p interpolation between the k-points): 67 s on 4 vCPUs (Intel Xeon).", "Together these used 4.4 vCPU-hours."]}}